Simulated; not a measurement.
{"formula": "Bi3TeCl7", "space_group": "P3m1", "property": "orbital make-up of the electronic states", "method": {"name": "r²SCAN+rVV10, with Löwdin's projections of the states", "program": "our DFT code", "known_error": "In our tests on 61 crystals, our DFT code and VASP agreed within 0.05 eV on a centre and 1 point on a share nine times in ten, but another choice of orbitals often changes a share by 10 to 60% of itself, and typically moves a centre by 0.1 eV, or by 0.3 for an early metal's d and 0.7 for a metal's p."}, "notes": ["Our DFT code projects the states on free atoms' orbitals, made orthogonal by Löwdin's method, and our own script averages over energy, so counts and shares are approximate.", "A shell's centre is the mean energy of the middle 80% of its filled states, over all its element's atoms, and its marks are the means around their 10% and 90% points. Its count includes its share of the bonds, so a formally empty shell has one too.", "Energies are from the valence-band top, and states are counted down to −17 eV. A shell may have gaps between its marks, so its centre is a mean and needn't be a level. Weight in a distant band can pull a mark far out, and the centre too.", "The shares of the highest filled and the lowest empty state are means over any states that are degenerate with them. Those within 0.3 eV can differ, since a flatter band nearby can outweigh that state.", "The rest of the states lies in shells that aren't named, such as most elements' outer s, or in no orbital, as between the atoms.", "These states are calculated without spin–orbit coupling, which would split Bi 6p and Te 5p.", "The remaining notes are on the crystal's structure and ground state.", "Without spin–orbit coupling, the gap in r²SCAN+rVV10 of a compound of Pb, Bi or Po can be far wider than the real one, as it is in PbTe and Bi₂Te₃.", "With spin–orbit coupling a gap in r²SCAN+rVV10 is usually too narrow, so it needn't be nearer the real one than the gap without."], "structure": {"cell": {"a": 8.133, "c": 6.244}, "sites": [["Bi", "3d", 0.165, 0.835, 0], ["Te", "1a", 0, 0, 0.3044], ["Cl", "1b", "1/3", "2/3", 0.7227], ["Cl", "3d", 0.4912, 0.5088, 0.2367], ["Cl", "3d", 0.8358, 0.1642, 0.7637]], "relaxed_in": "r²SCAN+rVV10", "starting_structure": "a calculated one, made by putting other elements into a structure from the Materials Project or the Crystallography Open Database and relaxing it with the learned potential PET-OMat"}, "values": {"filled_shells": {"Bi 6s": {"electrons_per_atom": 2.0, "centre_eV": -9.44, "lower_mark_eV": -12.8, "upper_mark_eV": -2.5}, "Bi 6p": {"electrons_per_atom": 2.0, "centre_eV": null, "lower_mark_eV": null, "upper_mark_eV": -1.3}, "Te 5s": {"electrons_per_atom": 1.9, "centre_eV": -9.59, "lower_mark_eV": -11.0, "upper_mark_eV": -6.6}, "Te 5p": {"electrons_per_atom": 4.2, "centre_eV": -0.99, "lower_mark_eV": -4.1, "upper_mark_eV": -0.1}, "Cl 3p": {"electrons_per_atom": 5.4, "centre_eV": -2.29, "lower_mark_eV": -3.9, "upper_mark_eV": -1.1}}, "shares_within_0.3_eV_of_the_valence_band_top_percent": {"Te 5p": 41, "Cl 3p": 40, "Bi 6s": 9, "Bi 6p": 8, "the rest": 2}, "shares_within_0.3_eV_of_the_conduction_band_bottom_percent": {"Bi 6p": 69, "Cl 3p": 13, "Te 5p": 6, "Te 5s": 2, "the rest": 10}, "shares_of_the_highest_filled_state_percent": {"Cl 3p": 42, "Te 5p": 40, "Bi 6s": 9, "Bi 6p": 7, "the rest": 2}, "shares_of_the_lowest_empty_state_percent": {"Bi 6p": 69, "Cl 3p": 12, "Te 5s": 3, "Te 5p": 3, "the rest": 13}}, "ground_state": {"method": "r²SCAN+rVV10", "program": "our DFT code", "energy_above_hull_meV_per_atom": 47, "magnetic_order": "none"}, "notes_on_the_results": {"notes": ["Part of Bi 6p lies far down, among the s bands, which pull its lower mark down to −13.3 eV, and can pull its centre too, which comes out at −4.27 eV, so neither is given as a value."]}, "run_times": {"this_property": ["Our DFT code, r²SCAN+rVV10 single point with density of states (11 atoms, 4×4×4 k-mesh, 576-point k-mesh for the density of states): 19 s on 16 vCPUs (AMD EPYC)."]}}